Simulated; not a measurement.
{"formula": "BaWO4", "space_group": "I4_1/a", "property": "point defect", "of": {"defect": "interstitial H"}, "method": {"name": "HSE06 supercell at one k-point, with the atoms held where r²SCAN left them after a search in PBEsol, and corrected for its size", "program": "VASP 6.6.1, with our DFT code for the band gap and the permittivities, and pydefect 0.10.1 for the correction", "known_error": "Hydrogen's levels were 0.09 eV from measured ones on average in eight semiconductors, though in wide gaps it came out deep where a shallow state is also seen."}, "notes": ["Charges from +1 to −1 were calculated, in a supercell of 60 atoms whose images lie 10.9 Å apart. There, at one mean-value k-point, away from Γ, VASP relaxed ten defect structures with PBEsol, and then, with r²SCAN, the best at each charge that the defect held. A relaxation stops, often at its first step in the second functional, once it is predicted to gain under 4 meV more in the first or 8 meV in the second, and that gain is counted. One that runs out of steps may have up to 50 meV left. The size correction (after Kumagai and Oba) uses a static permittivity of 7.6 to 9.2 by axis.", "Only its likeliest places were calculated, so a lower one may have been missed. Only the nearest neighbours are listed, so longer bonds may be left out.", "In such a compound of W, HSE06's gap may be too wide as well as too narrow, and the levels' depths err with it.", "The remaining notes are on the crystal's structure and ground state.", "In a wide-gap oxide of Ti, V, Nb, Ta, Mo or W, the gap in r²SCAN is typically 0 to 15% below the measured edge of absorption, by our tests."], "structure": {"origin_choice": 2, "cell": {"a": 5.643, "c": 12.684}, "sites": [["Ba", "4a", 0, 0.25, 0.125], ["W", "4b", 0, 0.25, 0.625], ["O", "16f", 0.125, 0.0196, 0.7036]], "relaxed_in": "r²SCAN", "starting_structure": "a calculated one from the Materials Project"}, "values": {"host_band_gap_eV": 6.32, "stable_charges": [1, -1], "transition_levels": [{"charges": "+1/-1", "above_valence_band_eV": 4.25, "below_conduction_band_eV": 2.07}]}, "ground_state": {"method": "r²SCAN", "program": "our DFT code", "energy_above_hull_meV_per_atom": 0, "magnetic_order": "none"}, "notes_on_the_results": {"notes": ["VASP then ran HSE06 on three of the defect's structures and on the perfect cell, with the atoms held. Those are the states that were stable in r²SCAN or might become so, and the hybrid hasn't tested any other charge. The valence-band top is the perfect cell's highest level, moved by r²SCAN's step from its k-point to the true top, and the gap of 6.3 eV is HSE06's by our DFT code. These values leave out spin–orbit coupling, which narrows the ground state's gap by 0.05 eV.", "As the Fermi level rises through the gap, the defect's charge goes from +1 to −1. (+1/−1) lies 4.25 eV above the valence-band top and 2.07 eV below the conduction-band bottom. It takes more than one electron at once (negative U), and there the charge 0 lies 0.39 eV higher.", "Counting from the valence-band top, the study from r²SCAN's energies, in the same gap, has (+1/−1) at 4.11 eV.", "At a charge of +1, it has 1 O at 1.06 Å. At a charge of −1, it has 1 W at 1.76 Å, and one O atom has moved 0.8 Å away from it."]}, "run_times": {"this_property": ["Our DFT code, r²SCAN single point (12 atoms, 4×4×4 k-mesh): 6 s on 4 vCPUs (AMD EPYC).", "Our DFT code, HSE06 single point with band energies (12 atoms, 32 k-points, bands at 3 k-points): 44 s on 16 vCPUs (AMD EPYC).", "Our DFT code, r²SCAN single point with band energies (12 atoms, 5×5×5 k-mesh, bands at 4 k-points): 7 s on 4 vCPUs (AMD EPYC).", "Our DFT code, r²SCAN DFPT Γ-point phonons, permittivity and Born charges with their ground state (12 atoms, 4×4×4 k-mesh, further k-points of its own for the field's response): 21 s on 16 vCPUs (AMD EPYC).", "pydefect, finite-size charge corrections, 12 runs: 2 to 3 s each on 4 vCPUs (AMD EPYC), summing to 31 s.", "Its runs, timed or not, include those on the perfect crystal, and the semilocal search for the defect's structures."]}}